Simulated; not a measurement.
{"series": "The ions of RuCl₄₋ₙ(OH)ₙ, in the gas", "what_changes": "the number of Cl ligands that OH replaces, n", "about": "These values are gathered from the members' own records, and the series may have further members that aren't given here. A pair of members is compared in the methods that have both. The methods disagree on it if two put it in opposite orders, each by more than any stated margin, and it's otherwise too close to tell if one is within that margin. Signs are counted likewise. A percentage is null where the mean size is within the margin. Agreement between methods doesn't show that they're right.", "quantities": [{"quantity": "the vertical ionisation energy, in eV", "methods_and_checks": ["Single points in PySCF, in a triple-zeta basis with diffuse functions (quadruple zeta for CCSD(T)), on ωB97X-D3(BJ) structures, with a shared spin–orbit shift and, unless the value is vertical, zero-point energy. A member may never have been made. The check that follows covers only the members that are marked as within it. On 24 measured vertical ionisation energies of transition metals' compounds (d⁰ and d¹⁰ halides and oxides, metallocenes and two carbonyls), ωB97M-V is off by a mean of 0.22 eV (2.3%), which passes the limit of 5% that was set beforehand, as do its trends."], "members": [{"member": "RuCl4", "note": "The methods disagree on the spin of RuCl4: the quintet is lower in r²SCAN-D4, by up to 0.03 eV. The relaxed RuCl4 is taken as the singlet in every method.", "ωB97M-V": 9.9, "PBE0-D3(BJ)": 9.56, "r²SCAN-D4": 9.2, "B2GP-PLYP-D3(BJ)": 9.33, "CCSD(T)": 9.6}, {"member": "RuCl3(OH)", "ωB97M-V": 9.76, "PBE0-D3(BJ)": 9.41, "r²SCAN-D4": 9.04, "B2GP-PLYP-D3(BJ)": 9.22, "CCSD(T)": 9.46}, {"member": "Ru(OH)4", "ωB97M-V": 9.34, "PBE0-D3(BJ)": 9.0, "r²SCAN-D4": 8.59, "B2GP-PLYP-D3(BJ)": 8.9, "CCSD(T)": 9.06}], "agreement": {"margin": 0.05, "all methods": {"on_each_member's_sign": {"agree": 3, "disagree": 0}, "on_each_pair's_order": {"agree": 3, "disagree": 0}}, "PBE0-D3(BJ) against ωB97M-V": {"on_each_member's_sign": {"agree": 3, "disagree": 0}, "on_each_pair's_order": {"agree": 3, "disagree": 0}, "mean_difference": -0.343, "mean_absolute_difference_as_percent_of_the_mean_size": 3.6, "mean_absolute_difference_in_changes_between_members_as_percent_of_their_mean_size": 1.8}, "r²SCAN-D4 against ωB97M-V": {"on_each_member's_sign": {"agree": 3, "disagree": 0}, "on_each_pair's_order": {"agree": 3, "disagree": 0}, "mean_difference": -0.723, "mean_absolute_difference_as_percent_of_the_mean_size": 7.5, "mean_absolute_difference_in_changes_between_members_as_percent_of_their_mean_size": 8.9}, "B2GP-PLYP-D3(BJ) against ωB97M-V": {"on_each_member's_sign": {"agree": 3, "disagree": 0}, "on_each_pair's_order": {"agree": 3, "disagree": 0}, "mean_difference": -0.517, "mean_absolute_difference_as_percent_of_the_mean_size": 5.3, "mean_absolute_difference_in_changes_between_members_as_percent_of_their_mean_size": 23.2}, "CCSD(T) against ωB97M-V": {"on_each_member's_sign": {"agree": 3, "disagree": 0}, "on_each_pair's_order": {"agree": 3, "disagree": 0}, "mean_difference": -0.293, "mean_absolute_difference_as_percent_of_the_mean_size": 3.0, "mean_absolute_difference_in_changes_between_members_as_percent_of_their_mean_size": 3.6}}}, {"quantity": "the adiabatic ionisation energy, in eV", "methods_and_checks": ["Single points in PySCF, in a triple-zeta basis with diffuse functions (quadruple zeta for CCSD(T)), on ωB97X-D3(BJ) structures, with a shared spin–orbit shift and, unless the value is vertical, zero-point energy. A member may never have been made. Each ion has the lowest form that any start reached. Other isomers weren't searched for, and may lie lower. The check that follows covers only the members that are marked as within it. On 23 measured adiabatic ionisation energies of transition metals' compounds (small oxides, carbonyls, Cp compounds and three monofluorides), ωB97M-V is off by a mean of 0.22 eV (2.9%), which passes the limit of 5% that was set beforehand, as do its trends."], "members": [{"member": "RuCl4", "note": "The methods disagree on the spin of RuCl4: the quintet is lower in r²SCAN-D4, by up to 0.03 eV. The relaxed RuCl4 is taken as the singlet in every method.", "ωB97M-V": 9.84, "PBE0-D3(BJ)": 9.5, "r²SCAN-D4": 9.21, "B2GP-PLYP-D3(BJ)": 9.34, "CCSD(T)": 9.61}, {"member": "RuCl3(OH)", "ωB97M-V": 9.63, "PBE0-D3(BJ)": 9.28, "r²SCAN-D4": 8.97, "B2GP-PLYP-D3(BJ)": 9.17, "CCSD(T)": 9.43}, {"member": "Ru(OH)4", "ωB97M-V": 8.83, "PBE0-D3(BJ)": 8.52, "r²SCAN-D4": 8.21, "B2GP-PLYP-D3(BJ)": 8.45, "CCSD(T)": 8.69}], "agreement": {"margin": 0.05, "all methods": {"on_each_member's_sign": {"agree": 3, "disagree": 0}, "on_each_pair's_order": {"agree": 3, "disagree": 0}}, "PBE0-D3(BJ) against ωB97M-V": {"on_each_member's_sign": {"agree": 3, "disagree": 0}, "on_each_pair's_order": {"agree": 3, "disagree": 0}, "mean_difference": -0.333, "mean_absolute_difference_as_percent_of_the_mean_size": 3.5, "mean_absolute_difference_in_changes_between_members_as_percent_of_their_mean_size": 4.0}, "r²SCAN-D4 against ωB97M-V": {"on_each_member's_sign": {"agree": 3, "disagree": 0}, "on_each_pair's_order": {"agree": 3, "disagree": 0}, "mean_difference": -0.637, "mean_absolute_difference_as_percent_of_the_mean_size": 6.7, "mean_absolute_difference_in_changes_between_members_as_percent_of_their_mean_size": 4.0}, "B2GP-PLYP-D3(BJ) against ωB97M-V": {"on_each_member's_sign": {"agree": 3, "disagree": 0}, "on_each_pair's_order": {"agree": 3, "disagree": 0}, "mean_difference": -0.447, "mean_absolute_difference_as_percent_of_the_mean_size": 4.7, "mean_absolute_difference_in_changes_between_members_as_percent_of_their_mean_size": 11.9}, "CCSD(T) against ωB97M-V": {"on_each_member's_sign": {"agree": 3, "disagree": 0}, "on_each_pair's_order": {"agree": 3, "disagree": 0}, "mean_difference": -0.19, "mean_absolute_difference_as_percent_of_the_mean_size": 2.0, "mean_absolute_difference_in_changes_between_members_as_percent_of_their_mean_size": 8.9}}}, {"quantity": "the adiabatic electron affinity, in eV", "methods_and_checks": ["Single points in PySCF, in a triple-zeta basis with diffuse functions (quadruple zeta for CCSD(T)), on ωB97X-D3(BJ) structures, with a shared spin–orbit shift and, unless the value is vertical, zero-point energy. A member may never have been made. Each ion has the lowest form that any start reached. Other isomers weren't searched for, and may lie lower. The check that follows covers only the members that are marked as within it. On 36 measured adiabatic electron affinities of transition metals' compounds (mostly oxides and carbonyls, with only two halides), ωB97M-V is off by a mean of 0.20 eV (9.8%), which passes the limit of 12% that was set beforehand, as do its trends."], "members": [{"member": "RuCl4", "note": "The methods disagree on the spin of RuCl4: the quintet is lower in r²SCAN-D4, by up to 0.03 eV. The relaxed RuCl4 is taken as the singlet in every method.", "ωB97M-V": 4.25, "PBE0-D3(BJ)": 4.12, "r²SCAN-D4": 4.01, "B2GP-PLYP-D3(BJ)": 3.94, "CCSD(T)": 4.25}, {"member": "RuCl3(OH)", "ωB97M-V": 3.96, "PBE0-D3(BJ)": 3.86, "r²SCAN-D4": 3.79, "B2GP-PLYP-D3(BJ)": 3.7, "CCSD(T)": 3.96}, {"member": "Ru(OH)4", "ωB97M-V": 2.57, "PBE0-D3(BJ)": 2.5, "r²SCAN-D4": 2.47, "B2GP-PLYP-D3(BJ)": 2.49, "CCSD(T)": 2.69}], "agreement": {"margin": 0.05, "all methods": {"on_each_member's_sign": {"agree": 3, "disagree": 0}, "on_each_pair's_order": {"agree": 3, "disagree": 0}}, "PBE0-D3(BJ) against ωB97M-V": {"on_each_member's_sign": {"agree": 3, "disagree": 0}, "on_each_pair's_order": {"agree": 3, "disagree": 0}, "mean_difference": -0.1, "mean_absolute_difference_as_percent_of_the_mean_size": 2.8, "mean_absolute_difference_in_changes_between_members_as_percent_of_their_mean_size": 3.6}, "r²SCAN-D4 against ωB97M-V": {"on_each_member's_sign": {"agree": 3, "disagree": 0}, "on_each_pair's_order": {"agree": 3, "disagree": 0}, "mean_difference": -0.17, "mean_absolute_difference_as_percent_of_the_mean_size": 4.7, "mean_absolute_difference_in_changes_between_members_as_percent_of_their_mean_size": 8.3}, "B2GP-PLYP-D3(BJ) against ωB97M-V": {"on_each_member's_sign": {"agree": 3, "disagree": 0}, "on_each_pair's_order": {"agree": 3, "disagree": 0}, "mean_difference": -0.217, "mean_absolute_difference_as_percent_of_the_mean_size": 6.0, "mean_absolute_difference_in_changes_between_members_as_percent_of_their_mean_size": 13.7}, "CCSD(T) against ωB97M-V": {"on_each_member's_sign": {"agree": 3, "disagree": 0}, "on_each_pair's_order": {"agree": 3, "disagree": 0}, "mean_difference": 0.04, "mean_absolute_difference_as_percent_of_the_mean_size": 1.1, "mean_absolute_difference_in_changes_between_members_as_percent_of_their_mean_size": 7.1}}}, {"quantity": "the peak of the total cross section for ionisation by electrons, in Å²", "methods_and_checks": ["The binary-encounter-Bethe (BEB) model, on PySCF's Hartree–Fock orbitals with its threshold moved to DFT's ionisation energy, or on G₀W₀'s levels from ωB97X-D3(BJ). Both have core potentials beyond Ne. On 1 measured peak cross section of a transition metal's compound, BEB on Hartree–Fock's levels is off by 0.30 Å² (2.0%), but that is too few to judge."], "members": [{"member": "RuCl4", "note": "The methods disagree on the spin of RuCl4: the quintet is lower in r²SCAN-D4, by up to 0.03 eV. The relaxed RuCl4 is taken as the singlet in every method.", "BEB on Hartree–Fock's levels": 16.1, "BEB on G₀W₀'s levels": 18.7}, {"member": "RuCl3(OH)", "BEB on Hartree–Fock's levels": 14.6, "BEB on G₀W₀'s levels": 17.4}, {"member": "Ru(OH)4", "BEB on Hartree–Fock's levels": 11.4, "BEB on G₀W₀'s levels": 14.0}], "agreement": {"BEB on G₀W₀'s levels against BEB on Hartree–Fock's levels": {"on_each_member's_sign": {"agree": 3, "disagree": 0}, "on_each_pair's_order": {"agree": 3, "disagree": 0}, "mean_difference": 2.67, "mean_absolute_difference_as_percent_of_the_mean_size": 19.0, "mean_absolute_difference_in_changes_between_members_as_percent_of_their_mean_size": 4.3}}}, {"quantity": "the mean static electronic polarisability, in Å³", "methods_and_checks": ["ωB97M-V without its VV10 term, in PySCF, with all electrons in x2c-TZVPPall and diffuse functions. The polarisability is the electronic part alone, from the dipole in small static fields. The check that follows covers only the members that are marked as within it. On 16 measured polarisabilities (of hydrides, halides, three metallocenes and OsO4), ωB97M-V is off by a mean of 0.31 Å³ (3.6%), which passes the limit of 6% that was set beforehand, as do its trends."], "members": [{"member": "RuCl4", "note": "The methods disagree on the spin of RuCl4: the quintet is lower in r²SCAN-D4, by up to 0.03 eV. The relaxed RuCl4 is taken as the singlet in every method.", "ωB97M-V": 15.6}, {"member": "RuCl3(OH)", "ωB97M-V": 13.4}, {"member": "Ru(OH)4", "ωB97M-V": 8.62}]}]}